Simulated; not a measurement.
{"formula": "La2Ni3AgSb4", "space_group": "P-4m2", "property": "orbital make-up of the electronic states", "method": {"name": "r²SCAN, with Löwdin's projections of the states", "program": "our DFT code", "known_error": "In our tests on 61 crystals, our DFT code and VASP agreed within 0.05 eV on a centre and 1 point on a share nine times in ten, but another choice of orbitals often changes a share by 10 to 60% of itself, and typically moves a centre by 0.1 eV, or by 0.3 for an early metal's d and 0.7 for a metal's p."}, "notes": ["Our DFT code projects the states on free atoms' orbitals, made orthogonal by Löwdin's method, and our own script averages over energy, so counts and shares are approximate.", "A shell's centre is the mean energy of the middle 80% of its filled states, over all its element's atoms, and its marks are the means around their 10% and 90% points. Its count includes its share of the bonds, so a formally empty shell has one too.", "Energies are from the Fermi level, and states are counted down to −12 eV, or −17 for La 5d, Sb 5s and Sb 5p. A shell may have gaps between its marks, so its centre is a mean and needn't be a level. Weight in a distant band can pull a mark far out, and the centre too.", "Densities of states are of both spins, and are converged to about 5%, except beside narrow peaks and in dips. Those at the Fermi level are averaged over about 0.1 eV, so beside a steep edge they take in its tail.", "The rest of the states lies in shells that aren't named, such as most elements' outer s, or in no orbital, as between the atoms. Most metals' empty p shells aren't projected on, so their neighbours' counts and shares take in part of that weight.", "The d shell of La is wide enough to take in part of the neighbours' states, so its weight in the filled states and at the Fermi level can be too high.", "The f shell of La is empty in the free atom, so its count is mixed in from other states, and its weight in the filled states and at the Fermi level depends much on the projection.", "These states are calculated without spin–orbit coupling, which would split Sb 5p."], "values": {"filled_shells": {"La 5d": {"electrons_per_atom": 2.3, "centre_eV": -2.85, "lower_mark_eV": null, "upper_mark_eV": -0.6}, "La 4f": {"electrons_per_atom": 0.2, "centre_eV": -1.68, "lower_mark_eV": -5.0, "upper_mark_eV": -0.2}, "Ni 3d": {"electrons_per_atom": 9.0, "centre_eV": -1.9, "lower_mark_eV": -3.4, "upper_mark_eV": -0.8}, "Ag 4d": {"electrons_per_atom": 9.8, "centre_eV": -5.76, "lower_mark_eV": -6.2, "upper_mark_eV": -4.2}, "Sb 5s": {"electrons_per_atom": 1.6, "centre_eV": -10.07, "lower_mark_eV": -11.6, "upper_mark_eV": -5.2}, "Sb 5p": {"electrons_per_atom": 3.6, "centre_eV": -3.7, "lower_mark_eV": -6.2, "upper_mark_eV": -1.2}}, "states_at_the_fermi_level_per_eV_per_atom": 0.35, "mean_states_per_eV_per_atom_in_ranges_from_the_fermi_level": {"−1.5 to 0 eV": 0.9, "−0.3 to 0 eV": 0.4, "0 to 0.3 eV": 0.37, "0 to 1.5 eV": 0.43}, "shares_at_the_fermi_level_percent": {"Ni 3d": 39, "Sb 5p": 28, "La 5d": 17, "La 4f": 6, "Sb 5s": 3, "Ag 4d": 2, "the rest": 6}, "states_at_the_fermi_level_per_eV_per_atom_of_its_element": {"La 5d": 0.3, "La 4f": 0.1, "Ni 3d": 0.47, "Ag 4d": 0.057, "Sb 5s": 0.024, "Sb 5p": 0.25}}, "structure": {"cell": {"a": 4.573, "c": 10.208}, "sites": [["La", "2g", 0, 0.5, 0.2499], ["Ni", "1a", 0, 0, 0], ["Ni", "2g", 0, 0.5, 0.6126], ["Ag", "1b", 0.5, 0.5, 0], ["Sb", "1c", 0.5, 0.5, 0.5], ["Sb", "1d", 0, 0, 0.5], ["Sb", "2g", 0, 0.5, 0.859]], "relaxed_in": "r²SCAN", "starting_structure": "a calculated one from the Alexandria database"}, "ground_state": {"method": "r²SCAN", "program": "our DFT code", "energy_above_hull_meV_per_atom": 44, "magnetic_order": "none"}, "notes_on_the_results": {"notes": ["Part of La 5d lies far down, among the s bands, which pull its lower mark down to −8.4 eV, so that isn't given as a value.", "Within 1.5 eV of the Fermi level the density of states, per eV and atom and averaged over about 0.1 eV, is highest (1.59) at −1.40 eV. It stays above half of that from −2.28 to −0.63 eV, which reaches beyond those 1.5 eV. Within 1.5 eV of the Fermi level it is lowest (0.29) at +0.70 eV."]}, "run_times": {"this_property": ["Our DFT code, r²SCAN single point with density of states (10 atoms, 256 k-points, 1,372-point k-mesh for the density of states): 50 s on 16 vCPUs (AMD EPYC)."]}}